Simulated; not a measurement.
{"formula": "Ba3In2I8", "space_group": "C2/m", "property": "relaxed structure and formation energy", "method": {"name": "r²SCAN+rVV10", "program": "our DFT code"}, "notes": ["The values with spin–orbit coupling rest on a further run, with no atom moved. All the others leave it out. In our tests on six compounds, our DFT code and VASP differed by 0.01 eV per atom on average in the coupling's effect on the formation energy.", "The hull is built from a list of measured and predicted phases of these elements, in the same method. Most of those were relaxed by a learned potential and then loosely by DFT, which in a few left the potential's cell as it was.", "A label such as Ba1 counts that element's sites, in the structure's order.", "The formation energy is relative to bcc Ba, fcc In and solid I₂.", "Our list of phases has no other structure of this formula, so none was compared.", "The gap of a halide in r²SCAN+rVV10 is typically 25 to 35% too narrow, by our tests."], "structure": {"cell": {"a": 14.778, "b": 10.177, "c": 8.664, "beta": 90.11}, "sites": [["Ba", "2a", 0, 0, 0], ["Ba", "4h", 0, 0.253, 0.5], ["In", "4i", 0.2804, 0, 0.9862], ["I", "4i", 0.126, 0, 0.3354], ["I", "4i", 0.3699, 0, 0.6455], ["I", "8j", 0.1302, 0.2362, 0.8281]], "relaxed_in": "r²SCAN+rVV10", "before_relaxation": {"source": "a calculated one from the Alexandria database", "space_group": "C2/m", "cell": {"a": 15.848, "b": 10.38, "c": 8.787, "beta": 93.47}, "sites": [["Ba", "2a", 0, 0, 0], ["Ba", "4h", 0, 0.2513, 0.5], ["In", "4i", 0.2853, 0, 0.966], ["I", "4i", 0.1169, 0, 0.3451], ["I", "4i", 0.3844, 0, 0.6463], ["I", "8j", 0.1277, 0.2269, 0.838]]}}, "values": {"formation_energy_eV_per_atom": -1.491, "energy_above_hull_meV_per_atom": 120, "cohesive_energy_eV_per_atom": 3.31, "band_gap_eV": 2.59, "gap_is_direct": false, "least_direct_gap_eV": 2.74, "density_g_per_cm3": 4.22, "volume_Å3_per_atom": 50.12, "magnetic_order": "none", "formation_energy_with_spin_orbit_eV_per_atom": -1.474, "band_gap_with_spin_orbit_eV": 2.53, "least_direct_gap_with_spin_orbit_eV": 2.67, "dimensions_of_bonding": 3, "is_polar": false, "nearest_neighbours_Å": {"In–I": 3.24, "Ba–I": 3.41}, "neighbours": {"Ba1": "6 I (4 at 3.42 and 2 at 3.45 Å) [BaI₆ octahedron, angles 86 to 94°]", "Ba2": "6 I (2 at 3.41, 2 at 3.43 and 2 at 3.48 Å) [BaI₆ octahedron, angles 85 to 95°]", "In": "6 I at 3.24 to 3.79 Å [InI₆ octahedron, uneven bonds, angles 82 to 106°]", "I1": "3 Ba (1 at 3.45 and 2 at 3.48 Å) and 1 In at 3.79 Å", "I2": "1 In at 3.24 Å and 2 Ba at 3.41 Å", "I3": "2 In at 3.40 and 3.55 Å and 2 Ba at 3.42 and 3.43 Å"}, "lowest_mixture_of_other_formulas": [{"formula": "BaI2", "space_group": "Pnma", "share_of_atoms": 0.692, "formation_energy_eV_per_atom": -2.096, "structure_is_from": "the Materials Project"}, {"formula": "InI", "space_group": "Cmcm", "share_of_atoms": 0.308, "formation_energy_eV_per_atom": -0.522, "structure_is_from": "the Materials Project"}], "energy_above_that_mixture_meV_per_atom": 120}, "notes_on_the_results": {"notes": ["DFT reaches this structure both by itself and after a learned potential has taken the relaxation's first steps. No distortion of lower symmetry was looked for, except any that an order of spins or orbitals brings, so the crystal may be unstable against one.", "Through its 6 I, Ba1 shares faces with 2 In, edges with 4 Ba, and corners with 4 In. Through its 6 I, Ba2 shares edges with 4 Ba, and corners with 8 In. Through its 6 I, In shares a face with 1 Ba, edges with 2 In, and corners with 10 Ba.", "No moments survive from a start with parallel spins.", "The band gap is indirect, from Γ to the zone-boundary point k = (1, 0, 0). The least direct gap lies at the zone-boundary point k = (1, 0, 0). Here k is in the reciprocal axes of the conventional cell."], "on_the_method": {"known_error": "On compounds with a large volume per atom in our tests, it missed measured formation enthalpies by 0.06 eV per atom and volumes by 1.7% on average. Its competing phases and elements may have used any of our builds. Put on one zero, their energies agreed within 0.13 meV per atom in nine of ten, but about one magnetic run in fifty ended in another state."}}, "run_times": {"relaxation_and_ground_state": ["The learned potential PET-MAD, first guess at the structure, which DFT may not use (13 atoms): 17 s on 4 vCPUs (AMD EPYC).", "Our DFT code, r²SCAN+rVV10 single point, 2 runs (13 atoms): 9 s (12 k-points) and 43 s (18 k-points, spin-polarised) on 4 vCPUs (Intel Xeon).", "Our DFT code, r²SCAN+rVV10 single point (13 atoms, 18 k-points, spin-polarised): 14 s on 16 vCPUs (Intel Xeon).", "Our DFT code, r²SCAN+rVV10 relaxation, 4 runs (13 atoms): from 7 s (12 k-points, 5 steps) to 23 s (18 k-points, 7 steps) on 16 vCPUs (Intel Xeon), summing to 55 s.", "Our DFT code, r²SCAN+rVV10 single point with band energies, 2 runs (13 atoms, 18 k-points): 12 s (bands at 32 k-points) and 28 s (bands at 58 k-points) on 16 vCPUs (Intel Xeon).", "Our DFT code, r²SCAN+rVV10+SOC single point with band energies (13 atoms, 12 k-points, bands at 10 k-points): 15 s on 16 vCPUs (AMD EPYC).", "Together these used 38 vCPU-minutes."]}}